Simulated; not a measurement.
{"formula": "Sc2HfPt3", "space_group": "Immm", "property": "relaxed structure and formation energy", "method": {"name": "r²SCAN", "program": "our DFT code", "known_error": "On alloys and other crystals with few anions or none in our tests, it missed measured formation enthalpies by 0.05 eV per atom and volumes by 1.5% on average. Its competing phases and elements may have used any of our builds. Put on one zero, their energies agreed within 0.13 meV per atom in nine of ten, but about one magnetic run in fifty ended in another state."}, "notes": ["A learned potential took the relaxation's first steps, and DFT finished it. No distortion of lower symmetry was looked for, except any that an order of spins or orbitals brings, so the crystal may be unstable against one.", "The values with spin–orbit coupling rest on a further run, with no atom moved. All the others leave it out. In our tests on six compounds, our DFT code and VASP differed by 0.01 eV per atom on average in the coupling's effect on the formation energy.", "The hull is built from a list of measured and predicted phases of these elements, in the same method. Most of those were relaxed by a learned potential and then loosely by DFT, which in a few left the potential's cell as it was.", "In our tests the cohesive energies of 22 transition metals missed by 0.4 eV per atom on average, and a compound carries its elements' errors in proportion.", "The states at the Fermi level are averaged over about 0.1 eV.", "A label such as Pt1 counts that element's sites, in the structure's order.", "The formation energy is relative to hcp Sc (ferromagnetic in r²SCAN, unlike the real metal; the moments lower that metal by about 40 meV per Sc atom), hcp Hf and fcc Pt.", "Our list of phases has no other structure of this formula, so none was compared."], "values": {"formation_energy_eV_per_atom": -1.278, "energy_above_hull_meV_per_atom": 9, "cohesive_energy_eV_per_atom": 6.52, "band_gap_eV": 0.0, "states_at_fermi_level_per_eV_per_atom": 0.51, "unenhanced_sommerfeld_coefficient_mJ_per_K2_per_mol_of_atoms": 1.2, "density_g_per_cm3": 12.71, "volume_Å3_per_atom": 18.59, "magnetic_order": "none", "formation_energy_with_spin_orbit_eV_per_atom": -1.263, "band_gap_with_spin_orbit_eV": 0.0, "states_at_fermi_level_with_spin_orbit_per_eV_per_atom": 0.4, "dimensions_of_bonding": 3, "is_polar": false, "nearest_neighbours_Å": {"Hf–Pt": 2.72, "Sc–Pt": 2.74}, "neighbours": {"Sc": "7 Pt (1 at 2.74, 4 at 2.81 and 2 at 3.17 Å), 6 Sc (2 at 3.41 and 4 at 3.52 Å) and 2 Hf at 3.44 Å", "Hf": "8 Pt (4 at 2.72 and 4 at 2.76 Å), 2 Hf at 3.41 Å and 4 Sc at 3.44 Å", "Pt1": "4 Hf at 2.76 Å, 4 Pt at 3.03 Å and 4 Sc at 3.17 Å", "Pt2": "2 Hf at 2.72 Å, 5 Sc (1 at 2.74 and 4 at 2.81 Å) and 2 Pt at 3.03 Å"}, "lowest_mixture_of_other_formulas": [{"formula": "ScPt", "space_group": "Cmcm", "share_of_atoms": 0.667, "formation_energy_eV_per_atom": -1.32, "structure_is_from": "OQMD"}, {"formula": "HfPt", "space_group": "Cmcm", "share_of_atoms": 0.333, "formation_energy_eV_per_atom": -1.221, "structure_is_from": "the Materials Project"}], "energy_above_that_mixture_meV_per_atom": 9}, "structure": {"cell": {"a": 3.41, "b": 4.336, "c": 15.084}, "sites": [["Sc", "4i", 0, 0, 0.3226], ["Hf", "2b", 0, 0.5, 0.5], ["Pt", "2d", 0.5, 0, 0.5], ["Pt", "4i", 0, 0, 0.1407]], "relaxed_in": "r²SCAN", "before_relaxation": {"source": "a guess, made by putting other elements into another crystal's structure, and relaxing or resizing it with learned potentials", "space_group": "Immm", "cell": {"a": 3.447, "b": 4.348, "c": 14.943}, "sites": [["Sc", "4i", 0, 0, 0.3232], ["Hf", "2b", 0, 0.5, 0.5], ["Pt", "2d", 0.5, 0, 0.5], ["Pt", "4i", 0, 0, 0.1394]]}}, "notes_on_the_results": {"notes": ["The ScPt in the mixture lies 15 meV per atom below a measured form, which is in space group Pm-3m (COD 1523662).", "The relaxed crystal is itself among the listed phases, one built by analogy with a form of Sc₂TiPt₃.", "No lower state came from starting with parallel or opposed spins."]}, "run_times": {"relaxation_and_ground_state": ["The learned potential PET-MAD, first guess at the structure, which DFT may not use (6 atoms): 6 s on 4 vCPUs (AMD EPYC).", "Our DFT code, r²SCAN single point, 12 runs: from 8 s (6 atoms, 80 k-points, spin-polarised) to 32 s (12 atoms, 160 k-points, spin-polarised, light settings) on 4 vCPUs (AMD EPYC), summing to 3.2 min.", "Our DFT code, r²SCAN single point, 3 runs (12 atoms, 200 k-points, spin-polarised, light settings): 13 to 18 s each on 16 vCPUs (AMD EPYC), summing to 46 s.", "Our DFT code, r²SCAN relaxation (6 atoms, 336 k-points, 6 steps): 25 s on 4 vCPUs (AMD EPYC).", "Our DFT code, r²SCAN single point with band energies (6 atoms, 392 k-points, bands at 340 k-points): 10 s on 16 vCPUs (AMD EPYC).", "Our DFT code, r²SCAN single point with density of states (6 atoms, 200 k-points, 1,600-point k-mesh for the density of states): 16 s on 4 vCPUs (AMD EPYC).", "Our DFT code, r²SCAN+SOC single point with density of states (6 atoms, 200 k-points, 1,600-point k-mesh for the density of states): 24 s on 16 vCPUs (AMD EPYC).", "Together these used 37 vCPU-minutes."]}}